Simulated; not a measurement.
{"series": "A molecule breaks one of a surface atom's bonds (the etchant: H₂O; the proton's relay: none; the surface: amorphous Si₃N₄ with 4.3 NH₂ and 4.3 NH per nm²; the site: 1; the atom's end groups at first: F; the kind of bond: one to the solid; the earlier steps' gas: HF)", "what_changes": "the number of earlier steps on that atom", "about": "These values are gathered from the members' own records, and the series may have further members that aren't given here. A pair of members is compared in the methods that have both. The methods disagree on it if two put it in opposite orders, each by more than any stated margin, and it's otherwise too close to tell if one is within that margin. Signs are counted likewise. A percentage is null where the mean size is within the margin. Agreement between methods doesn't show that they're right.", "quantities": [{"quantity": "the barrier from the lowest earlier minimum on the surface to the saddle, in eV", "methods_and_checks": ["Plane-wave PAW DFT on slabs in VASP 6.6.1, with no zero-point terms. A learned potential proposed the structures, r²SCAN+rVV10 converged them, and any other method is a single point on those. Where 17 saddles from the same search were set against experiments, mostly for small molecules on silicon and metals, r²SCAN+rVV10's energy from the gas was off by 0.38 eV on average (70% of their mean size), and too low in 16. Against seven measured activation energies of eliminations from silanes, halodisilanes and germanes in the gas, r²SCAN+rVV10 with zero-point terms was off by 0.18 eV on average (8%), and missed our mark on the changes between like reactions (0.28 eV off, or about 100% of their mean size). On those molecules ωB97M-V (7%) and CCSD(T) (5%) met our marks. The highest step of one atom's removal didn't predict the measured activation energies of eight whole etches of Si and SiO₂, and missed our mark. Three of those, all by halogens or their atoms, had a stage for which no path to a stable product was found, and the other five were off by 0.8 eV on average (about 80%). These checks, and any counts of repeated searches, are from calculations in our DFT code, another code. The quickest 26 of 28 steps that were searched afresh in both codes had the same sort of outcome, though in one a search found only a part of the path. Their r²SCAN+rVV10 barriers and other energies differed by a mean 0.018 eV (under 2%), and by at most 0.05 eV but for two reaction energies (0.13 and 0.28 eV), whose searches probably found different products. The other 2 weren't compared. RPBE has no dispersion term, so can put a state that dispersion binds, as it does a large adsorbed molecule, far too high. The methods' agreement is therefore also counted without it."], "members": [{"member": "1, (*N)₂SiF₂, bond to *N (a back bond)", "note": "Its own record lists a doubt.", "r²SCAN+rVV10": 1.68, "HSE06-D3(BJ)": 1.77, "rev-vdW-DF2": 1.6, "RPBE": 1.7}, {"member": "2, (*N)SiF₃, bond to *N (a back bond)", "note": "Its own record lists a doubt.", "r²SCAN+rVV10": 1.27, "HSE06-D3(BJ)": 1.37, "rev-vdW-DF2": 1.21, "RPBE": 1.26}], "agreement": {"margin": 0.03, "all methods but RPBE": {"on_each_member's_sign": {"agree": 2, "disagree": 0}, "on_each_pair's_order": {"agree": 1, "disagree": 0}}, "all methods": {"on_each_member's_sign": {"agree": 2, "disagree": 0}, "on_each_pair's_order": {"agree": 1, "disagree": 0}}, "HSE06-D3(BJ) against r²SCAN+rVV10": {"on_each_member's_sign": {"agree": 2, "disagree": 0}, "on_each_pair's_order": {"agree": 1, "disagree": 0}, "mean_difference": 0.095, "mean_absolute_difference_as_percent_of_the_mean_size": 6.4, "mean_absolute_difference_in_changes_between_members_as_percent_of_their_mean_size": 2.4}, "rev-vdW-DF2 against r²SCAN+rVV10": {"on_each_member's_sign": {"agree": 2, "disagree": 0}, "on_each_pair's_order": {"agree": 1, "disagree": 0}, "mean_difference": -0.07, "mean_absolute_difference_as_percent_of_the_mean_size": 4.7, "mean_absolute_difference_in_changes_between_members_as_percent_of_their_mean_size": 4.9}, "RPBE against r²SCAN+rVV10": {"on_each_member's_sign": {"agree": 2, "disagree": 0}, "on_each_pair's_order": {"agree": 1, "disagree": 0}, "mean_difference": 0.005, "mean_absolute_difference_as_percent_of_the_mean_size": 1.0, "mean_absolute_difference_in_changes_between_members_as_percent_of_their_mean_size": 7.3}}}, {"quantity": "the largest rise on the whole way from the reactants to the products, any desorption included, in eV", "methods_and_checks": ["Plane-wave PAW DFT on slabs in VASP 6.6.1, with no zero-point terms. A learned potential proposed the structures, r²SCAN+rVV10 converged them, and any other method is a single point on those. Where 17 saddles from the same search were set against experiments, mostly for small molecules on silicon and metals, r²SCAN+rVV10's energy from the gas was off by 0.38 eV on average (70% of their mean size), and too low in 16. Against seven measured activation energies of eliminations from silanes, halodisilanes and germanes in the gas, r²SCAN+rVV10 with zero-point terms was off by 0.18 eV on average (8%), and missed our mark on the changes between like reactions (0.28 eV off, or about 100% of their mean size). On those molecules ωB97M-V (7%) and CCSD(T) (5%) met our marks. The highest step of one atom's removal didn't predict the measured activation energies of eight whole etches of Si and SiO₂, and missed our mark. Three of those, all by halogens or their atoms, had a stage for which no path to a stable product was found, and the other five were off by 0.8 eV on average (about 80%). These checks, and any counts of repeated searches, are from calculations in our DFT code, another code. The quickest 26 of 28 steps that were searched afresh in both codes had the same sort of outcome, though in one a search found only a part of the path. Their r²SCAN+rVV10 barriers and other energies differed by a mean 0.018 eV (under 2%), and by at most 0.05 eV but for two reaction energies (0.13 and 0.28 eV), whose searches probably found different products. The other 2 weren't compared. RPBE has no dispersion term, so can put a state that dispersion binds, as it does a large adsorbed molecule, far too high. The methods' agreement is therefore also counted without it."], "members": [{"member": "1, (*N)₂SiF₂, bond to *N (a back bond)", "note": "Its own record lists a doubt.", "r²SCAN+rVV10": 1.68, "HSE06-D3(BJ)": 1.77, "rev-vdW-DF2": 1.6, "RPBE": 1.7}, {"member": "2, (*N)SiF₃, bond to *N (a back bond)", "note": "Its own record lists a doubt.", "r²SCAN+rVV10": 1.27, "HSE06-D3(BJ)": 1.37, "rev-vdW-DF2": 1.21, "RPBE": 1.26}], "agreement": {"margin": 0.03, "all methods but RPBE": {"on_each_member's_sign": {"agree": 2, "disagree": 0}, "on_each_pair's_order": {"agree": 1, "disagree": 0}}, "all methods": {"on_each_member's_sign": {"agree": 2, "disagree": 0}, "on_each_pair's_order": {"agree": 1, "disagree": 0}}, "HSE06-D3(BJ) against r²SCAN+rVV10": {"on_each_member's_sign": {"agree": 2, "disagree": 0}, "on_each_pair's_order": {"agree": 1, "disagree": 0}, "mean_difference": 0.095, "mean_absolute_difference_as_percent_of_the_mean_size": 6.4, "mean_absolute_difference_in_changes_between_members_as_percent_of_their_mean_size": 2.4}, "rev-vdW-DF2 against r²SCAN+rVV10": {"on_each_member's_sign": {"agree": 2, "disagree": 0}, "on_each_pair's_order": {"agree": 1, "disagree": 0}, "mean_difference": -0.07, "mean_absolute_difference_as_percent_of_the_mean_size": 4.7, "mean_absolute_difference_in_changes_between_members_as_percent_of_their_mean_size": 4.9}, "RPBE against r²SCAN+rVV10": {"on_each_member's_sign": {"agree": 2, "disagree": 0}, "on_each_pair's_order": {"agree": 1, "disagree": 0}, "mean_difference": 0.005, "mean_absolute_difference_as_percent_of_the_mean_size": 1.0, "mean_absolute_difference_in_changes_between_members_as_percent_of_their_mean_size": 7.3}}}, {"quantity": "the saddle's energy from the gas, in eV", "methods_and_checks": ["Plane-wave PAW DFT on slabs in VASP 6.6.1, with no zero-point terms. A learned potential proposed the structures, r²SCAN+rVV10 converged them, and any other method is a single point on those. Where 17 saddles from the same search were set against experiments, mostly for small molecules on silicon and metals, r²SCAN+rVV10's energy from the gas was off by 0.38 eV on average (70% of their mean size), and too low in 16. Against seven measured activation energies of eliminations from silanes, halodisilanes and germanes in the gas, r²SCAN+rVV10 with zero-point terms was off by 0.18 eV on average (8%), and missed our mark on the changes between like reactions (0.28 eV off, or about 100% of their mean size). On those molecules ωB97M-V (7%) and CCSD(T) (5%) met our marks. The highest step of one atom's removal didn't predict the measured activation energies of eight whole etches of Si and SiO₂, and missed our mark. Three of those, all by halogens or their atoms, had a stage for which no path to a stable product was found, and the other five were off by 0.8 eV on average (about 80%). These checks, and any counts of repeated searches, are from calculations in our DFT code, another code. The quickest 26 of 28 steps that were searched afresh in both codes had the same sort of outcome, though in one a search found only a part of the path. Their r²SCAN+rVV10 barriers and other energies differed by a mean 0.018 eV (under 2%), and by at most 0.05 eV but for two reaction energies (0.13 and 0.28 eV), whose searches probably found different products. The other 2 weren't compared. RPBE has no dispersion term, so can put a state that dispersion binds, as it does a large adsorbed molecule, far too high. The methods' agreement is therefore also counted without it."], "members": [{"member": "1, (*N)₂SiF₂, bond to *N (a back bond)", "note": "Its own record lists a doubt.", "r²SCAN+rVV10": 1.0, "HSE06-D3(BJ)": 1.13, "rev-vdW-DF2": 1.0, "RPBE": 1.51}, {"member": "2, (*N)SiF₃, bond to *N (a back bond)", "note": "Its own record lists a doubt.", "r²SCAN+rVV10": 0.61, "HSE06-D3(BJ)": 0.75, "rev-vdW-DF2": 0.62, "RPBE": 1.09}], "agreement": {"margin": 0.03, "all methods but RPBE": {"on_each_member's_sign": {"agree": 2, "disagree": 0}, "on_each_pair's_order": {"agree": 1, "disagree": 0}}, "all methods": {"on_each_member's_sign": {"agree": 2, "disagree": 0}, "on_each_pair's_order": {"agree": 1, "disagree": 0}}, "HSE06-D3(BJ) against r²SCAN+rVV10": {"on_each_member's_sign": {"agree": 2, "disagree": 0}, "on_each_pair's_order": {"agree": 1, "disagree": 0}, "mean_difference": 0.135, "mean_absolute_difference_as_percent_of_the_mean_size": 16.8, "mean_absolute_difference_in_changes_between_members_as_percent_of_their_mean_size": 2.6}, "rev-vdW-DF2 against r²SCAN+rVV10": {"on_each_member's_sign": {"agree": 2, "disagree": 0}, "on_each_pair's_order": {"agree": 1, "disagree": 0}, "mean_difference": 0.005, "mean_absolute_difference_as_percent_of_the_mean_size": 0.6, "mean_absolute_difference_in_changes_between_members_as_percent_of_their_mean_size": 2.6}, "RPBE against r²SCAN+rVV10": {"on_each_member's_sign": {"agree": 2, "disagree": 0}, "on_each_pair's_order": {"agree": 1, "disagree": 0}, "mean_difference": 0.495, "mean_absolute_difference_as_percent_of_the_mean_size": 61.5, "mean_absolute_difference_in_changes_between_members_as_percent_of_their_mean_size": 7.7}}}, {"quantity": "the adsorption energy, in eV", "methods_and_checks": ["Plane-wave PAW DFT on slabs in VASP 6.6.1, with no zero-point terms. A learned potential proposed the structures, r²SCAN+rVV10 converged them, and any other method is a single point on those. Where 17 saddles from the same search were set against experiments, mostly for small molecules on silicon and metals, r²SCAN+rVV10's energy from the gas was off by 0.38 eV on average (70% of their mean size), and too low in 16. Against seven measured activation energies of eliminations from silanes, halodisilanes and germanes in the gas, r²SCAN+rVV10 with zero-point terms was off by 0.18 eV on average (8%), and missed our mark on the changes between like reactions (0.28 eV off, or about 100% of their mean size). On those molecules ωB97M-V (7%) and CCSD(T) (5%) met our marks. The highest step of one atom's removal didn't predict the measured activation energies of eight whole etches of Si and SiO₂, and missed our mark. Three of those, all by halogens or their atoms, had a stage for which no path to a stable product was found, and the other five were off by 0.8 eV on average (about 80%). These checks, and any counts of repeated searches, are from calculations in our DFT code, another code. The quickest 26 of 28 steps that were searched afresh in both codes had the same sort of outcome, though in one a search found only a part of the path. Their r²SCAN+rVV10 barriers and other energies differed by a mean 0.018 eV (under 2%), and by at most 0.05 eV but for two reaction energies (0.13 and 0.28 eV), whose searches probably found different products. The other 2 weren't compared. RPBE has no dispersion term, so can put a state that dispersion binds, as it does a large adsorbed molecule, far too high. The methods' agreement is therefore also counted without it."], "members": [{"member": "1, (*N)₂SiF₂, bond to *N (a back bond)", "note": "Its own record lists a doubt.", "r²SCAN+rVV10": -0.67, "HSE06-D3(BJ)": -0.64, "rev-vdW-DF2": -0.6, "RPBE": -0.19}, {"member": "2, (*N)SiF₃, bond to *N (a back bond)", "note": "Its own record lists a doubt.", "r²SCAN+rVV10": -0.66, "HSE06-D3(BJ)": -0.62, "rev-vdW-DF2": -0.59, "RPBE": -0.17}], "agreement": {"margin": 0.03, "all methods but RPBE": {"on_each_member's_sign": {"agree": 2, "disagree": 0}, "on_each_pair's_order": {"agree": 0, "disagree": 0, "too_close_to_tell": 1}}, "all methods": {"on_each_member's_sign": {"agree": 2, "disagree": 0}, "on_each_pair's_order": {"agree": 0, "disagree": 0, "too_close_to_tell": 1}}, "HSE06-D3(BJ) against r²SCAN+rVV10": {"on_each_member's_sign": {"agree": 2, "disagree": 0}, "on_each_pair's_order": {"agree": 0, "disagree": 0, "too_close_to_tell": 1}, "mean_difference": 0.035, "mean_absolute_difference_as_percent_of_the_mean_size": 5.3, "mean_absolute_difference_in_changes_between_members_as_percent_of_their_mean_size": null}, "rev-vdW-DF2 against r²SCAN+rVV10": {"on_each_member's_sign": {"agree": 2, "disagree": 0}, "on_each_pair's_order": {"agree": 0, "disagree": 0, "too_close_to_tell": 1}, "mean_difference": 0.07, "mean_absolute_difference_as_percent_of_the_mean_size": 10.5, "mean_absolute_difference_in_changes_between_members_as_percent_of_their_mean_size": null}, "RPBE against r²SCAN+rVV10": {"on_each_member's_sign": {"agree": 2, "disagree": 0}, "on_each_pair's_order": {"agree": 0, "disagree": 0, "too_close_to_tell": 1}, "mean_difference": 0.485, "mean_absolute_difference_as_percent_of_the_mean_size": 72.9, "mean_absolute_difference_in_changes_between_members_as_percent_of_their_mean_size": null}}}, {"quantity": "the reaction energy, in eV", "methods_and_checks": ["Plane-wave PAW DFT on slabs in VASP 6.6.1, with no zero-point terms. A learned potential proposed the structures, r²SCAN+rVV10 converged them, and any other method is a single point on those. Where 17 saddles from the same search were set against experiments, mostly for small molecules on silicon and metals, r²SCAN+rVV10's energy from the gas was off by 0.38 eV on average (70% of their mean size), and too low in 16. Against seven measured activation energies of eliminations from silanes, halodisilanes and germanes in the gas, r²SCAN+rVV10 with zero-point terms was off by 0.18 eV on average (8%), and missed our mark on the changes between like reactions (0.28 eV off, or about 100% of their mean size). On those molecules ωB97M-V (7%) and CCSD(T) (5%) met our marks. The highest step of one atom's removal didn't predict the measured activation energies of eight whole etches of Si and SiO₂, and missed our mark. Three of those, all by halogens or their atoms, had a stage for which no path to a stable product was found, and the other five were off by 0.8 eV on average (about 80%). These checks, and any counts of repeated searches, are from calculations in our DFT code, another code. The quickest 26 of 28 steps that were searched afresh in both codes had the same sort of outcome, though in one a search found only a part of the path. Their r²SCAN+rVV10 barriers and other energies differed by a mean 0.018 eV (under 2%), and by at most 0.05 eV but for two reaction energies (0.13 and 0.28 eV), whose searches probably found different products. The other 2 weren't compared. RPBE has no dispersion term, so can put a state that dispersion binds, as it does a large adsorbed molecule, far too high. The methods' agreement is therefore also counted without it."], "members": [{"member": "1, (*N)₂SiF₂, bond to *N (a back bond)", "note": "Its own record lists a doubt. It's to the lowest product found, which is at another bond or site than the path. The path's own is -0.48 eV in r²SCAN+rVV10.", "r²SCAN+rVV10": -1.35, "HSE06-D3(BJ)": -1.28, "rev-vdW-DF2": -1.24, "RPBE": -1.03}, {"member": "2, (*N)SiF₃, bond to *N (a back bond)", "note": "Its own record lists a doubt. It's to the lowest product found. The path's own is +0.25 eV in r²SCAN+rVV10.", "r²SCAN+rVV10": 0.21, "HSE06-D3(BJ)": 0.34, "rev-vdW-DF2": 0.21, "RPBE": -0.16}], "agreement": {"margin": 0.03, "all methods but RPBE": {"on_each_member's_sign": {"agree": 2, "disagree": 0}, "on_each_pair's_order": {"agree": 1, "disagree": 0}}, "all methods": {"on_each_member's_sign": {"agree": 1, "disagree": 1}, "on_each_pair's_order": {"agree": 1, "disagree": 0}}, "HSE06-D3(BJ) against r²SCAN+rVV10": {"on_each_member's_sign": {"agree": 2, "disagree": 0}, "on_each_pair's_order": {"agree": 1, "disagree": 0}, "mean_difference": 0.1, "mean_absolute_difference_as_percent_of_the_mean_size": 12.8, "mean_absolute_difference_in_changes_between_members_as_percent_of_their_mean_size": 3.8}, "rev-vdW-DF2 against r²SCAN+rVV10": {"on_each_member's_sign": {"agree": 2, "disagree": 0}, "on_each_pair's_order": {"agree": 1, "disagree": 0}, "mean_difference": 0.055, "mean_absolute_difference_as_percent_of_the_mean_size": 7.1, "mean_absolute_difference_in_changes_between_members_as_percent_of_their_mean_size": 7.1}, "RPBE against r²SCAN+rVV10": {"on_each_member's_sign": {"agree": 1, "disagree": 1}, "on_each_pair's_order": {"agree": 1, "disagree": 0}, "mean_difference": -0.025, "mean_absolute_difference_as_percent_of_the_mean_size": 44.2, "mean_absolute_difference_in_changes_between_members_as_percent_of_their_mean_size": 44.2}}}]}